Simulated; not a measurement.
{"formula": "BaSe2", "space_group": "C2/c", "property": "dielectric response", "method": {"name": "r²SCAN perturbation theory for the field, and r²SCAN+rVV10 finite displacements for the vibrations, at 0 K", "program": "dft", "known_error": "In our tests against measurements, in r²SCAN, electronic permittivities of main-group and closed-shell compounds were typically 4% too high (65 crystals), and static ones under 20 were 4% off (85, mostly measured at room temperature)."}, "notes": ["In our tests on crystals that have gaps under 1.5 eV and no Pb or Bi, the electronic permittivity was up to 40% off.", "The indices and the reflectance, at normal incidence, hold well below the gap and above the vibrations, and the polarisability is by Clausius and Mossotti's relation. A single permittivity is a mean over directions, and the single index and the reflectance follow from the mean electronic permittivity. The principal indices are listed lowest first, and the birefringence is their spread.", "Tensors have x along a and y in the plane of a and b, and a Born tensor is that of the atom at its site's listed position, with a row for each direction of the field.", "The listed frequencies are harmonic, at Γ and transverse, with each degenerate set given once. Stability away from Γ wasn't calculated."], "caution": "Some of these results are doubtful; see the notes after them.", "structure": {"cell": {"a": 9.775, "b": 4.915, "c": 9.314, "beta": 117.87}, "sites": [["Ba", "4e", 0, 0.1279, 0.25], ["Se", "8f", 0.1567, 0.3711, 0.0271]], "relaxed_in": "r²SCAN+rVV10", "starting_structure": "a measured one from the Crystallography Open Database"}, "values": {"static_permittivity": 10.8, "electronic_permittivity": 6.6, "ionic_permittivity": 4.2, "refractive_index": 2.57, "principal_refractive_indices": [2.116, 2.383, 3.107], "birefringence": 0.991, "reflectance_below_the_gap": 0.193, "electronic_polarisability_Å3_per_formula_unit": 15.4, "static_permittivity_tensor": [[13.4, 0, -0.07], [0, 10.7, 0], [-0.07, 0, 8.32]], "electronic_permittivity_tensor": [[9.65, 0, 0.04], [0, 5.68, 0], [0.04, 0, 4.48]], "born_charges_e": [{"site": "Ba", "mean": 2.6, "tensor": [[2.52, 0, 0.03], [0, 2.54, 0], [0.18, 0, 2.74]]}, {"site": "Se", "mean": -1.3, "tensor": [[-1.26, -0.27, -0.02], [-0.17, -1.27, -0.05], [-0.09, -0.02, -1.37]]}], "infrared_active_frequencies_cm-1": [54, 69, 106, 112, 120, 121], "permittivity_that_each_adds": [0.8, 0.32, 0.02, 1.11, 0.84, 1.11], "other_optical_frequencies_cm-1": [62, 79, 105, 107, 123, 124, 128, 234, 235], "highest_polar_longitudinal_frequency_cm-1": 159}, "ground_state": {"method": "r²SCAN+rVV10", "program": "dft", "energy_above_hull_meV_per_atom": 11, "magnetic_order": "none"}, "notes_on_the_results": {"notes": ["The least direct gap is only 1.10 eV in r²SCAN, whose gaps are usually too narrow, so the electronic permittivity and the figures that follow from it may be too large. In our tests r²SCAN's ε∞ was 7% above measurement in GaAs, but 29% in Cu₂O, whose band edge has d states.", "Of the 4.20 that the ions add to the mean permittivity, 1.11 comes from the vibration at 112 cm⁻¹ (kinetic energy 53% Se and 47% Ba), 1.11 from that at 121 cm⁻¹ (51% Se and 49% Ba) and 0.84 from that at 120 cm⁻¹ (60% Se and 40% Ba). The lowest vibration that adds 0.1 or more is at 54 cm⁻¹ (88% Se and 12% Ba), and adds 0.80. The polar vibrations' mean frequency, weighted by what each adds and taken over inverse squares, is 86 cm⁻¹.", "The lowest optical vibration's kinetic energy is 88% Se and 12% Ba, and the highest one's 100% Se.", "The structure's symmetry forbids piezoelectricity.", "The remaining notes are on the crystal's structure and ground state.", "At its size, the gap in r²SCAN+rVV10 is typically 20 to 40% too narrow, by our tests, and can be under half the real one."]}, "run_times": {"this_property": ["r²SCAN+rVV10 finite-difference Γ-point phonons with their ground state (6 atoms, 120 k-points): 24 s on 16 vCPUs (AMD EPYC).", "r²SCAN DFPT permittivity and Born charges with their ground state (6 atoms, 120 k-points, 800-point k-mesh for the density and further k-points of its own for the field's response): 1.8 min on 16 vCPUs (AMD EPYC).", "Together these used 36 vCPU-minutes."]}}